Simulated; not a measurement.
{"formula": "Co2PoO3Cl2", "space_group": "P2_1/m", "property": "magnetic ordering temperature, exchange couplings and magnons", "method": {"name": "r²SCAN+U+rVV10 (U = 2.3 eV on Co) fit to collinear orders' energies, with a classical Monte Carlo", "program": "The DFT code and UppASD 6.0.2", "known_error": "On oxides and fluorides with a U it was mostly too low, and came within a quarter of the measured ordering temperature for 7 of 9 in our first test but only 1 of 11 in a second, where it gave 0.1 to 2 times the measured one, and it was far too high for a ferromagnetic iodide."}, "notes": ["These values belong to the calculated collinear order, which may well not be the real one, and another order would have others.", "The couplings are from the energies of collinear orders, with the relaxed crystal held. 24 runs were made, in cells of up to 32 atoms. The k-meshes have 18 to 36 points.", "The model leaves out anisotropy, which can hold a collinear order against a small gain.", "The Curie–Weiss temperature is much rougher than an ordering temperature, and can have the wrong sign where couplings compete.", "A coupling's neighbours are the number of such pairs that an atom of its first site has, on average.", "With the same couplings, quantum spins S would have mean-field and Curie–Weiss temperatures (S + 1)/S times as large as these classical ones.", "With a U the couplings and magnons may still be too strong. Classical spins order too low, which can hide that in the temperature.", "An element's sites are numbered as they come in the structure.", "The values leave out spin–orbit coupling.", "The remaining notes are on the crystal's structure and ground state.", "Nearly all the compounds of Po from which the hull is built are copies of like elements' compounds, so a missing competing phase is likelier than usual.", "Without spin–orbit coupling, the gap in r²SCAN+U+rVV10 of a compound of Pb, Bi or Po can be far wider than the real one, as it is in PbTe and Bi₂Te₃.", "With spin–orbit coupling a gap in r²SCAN+U+rVV10 is usually too narrow, so it needn't be nearer the real one than the gap without.", "r²SCAN+U+rVV10 can choose the wrong magnetic order, or give one to a crystal that really has none."], "caution": "Some of these results are doubtful; see the notes after them.", "structure": {"cell": {"a": 5.112, "b": 6.791, "c": 8.021, "beta": 105.48}, "sites": [["Co", "2a", 0, 0, 0], ["Co", "2e", 0.2695, 0.25, 0.8055], ["Po", "2e", 0.6012, 0.25, 0.2697], ["O", "2e", 0.2452, 0.25, 0.0727], ["O", "4f", 0.2408, 0.5341, 0.8395], ["Cl", "2e", 0.1676, 0.25, 0.4935], ["Cl", "2e", 0.7427, 0.25, 0.7855]], "relaxed_in": "r²SCAN+U+rVV10 (U = 2.3 eV on Co)", "starting_structure": "a guess, made by putting other elements into another crystal's structure, with its cell estimated from like compounds, by learned potentials and a fit to DFT's volumes"}, "values": {"neel_temperature_K": null, "mean_field_temperature_K": null, "curie_weiss_temperature_K": -47, "model_keeps_the_order": false, "magnon_bandwidth_meV": null, "mean_spins_with_what_they_induce_μB": {"Co1": 3.0, "Co2": 3.0}, "chief_couplings": [{"pair": "Co1–Co2", "distance_Å": 2.89, "neighbours": 2, "spins": "half opposed", "J_meV": 1.3}, {"pair": "Co1–Co2", "distance_Å": 4.02, "neighbours": 2, "spins": "half opposed", "J_meV": 1.5}, {"pair": "Co1–Co2", "distance_Å": 6.26, "neighbours": 2, "spins": "half opposed", "J_meV": -0.15}, {"pair": "Co1–Co1", "distance_Å": 3.4, "neighbours": 2, "spins": "opposed", "J_meV": -2.6}, {"pair": "Co1–Co1", "distance_Å": 5.11, "neighbours": 2, "spins": "opposed", "J_meV": -0.4}, {"pair": "Co1–Co1", "distance_Å": 6.14, "neighbours": 4, "spins": "parallel", "J_meV": -0.6}, {"pair": "Co2–Co2", "distance_Å": 4.78, "neighbours": 2, "spins": "parallel", "J_meV": -0.25}, {"pair": "Co2–Co2", "distance_Å": 5.11, "neighbours": 2, "spins": "opposed", "J_meV": -11.3}, {"pair": "Co2–Co2", "distance_Å": 5.99, "neighbours": 2, "spins": "opposed", "J_meV": -0.6}, {"pair": "Co2–Co2", "distance_Å": 6.79, "neighbours": 2, "spins": "parallel", "J_meV": -0.8}]}, "ground_state": {"method": "r²SCAN+U+rVV10", "program": "dft", "energy_above_hull_meV_per_atom": 12, "magnetic_order": "antiferromagnetic"}, "notes_on_the_results": {"notes": ["They are fitted to E = −Σ J e·e over pairs of unit vectors, so a positive J favours parallel spins. There are 15 couplings, out to 6.9 Å, which take in those of longer bonds. Of the couplings, 5 are too small to tell from none, and taken as none. The fit misses the energies by 0.13 meV per spin, where those energies span 18 meV per spin.", "All of one atom's couplings add up to: Co1 +3.49, Co2 +21.6 meV. In such a sum each counts as positive where it favours this order. In the model, parallel spins lie 12 meV per spin above this order, with the structure held.", "Cooled in UppASD, the model ends in a spiral or canted state, 1.6 meV per spin below this order. That gain is 20.0% of the cooled state's energy. In that state the Co1–Co2 pairs at 4.02 Å that are opposed in this order have a mean cosine of +0.05, and the Co1–Co1 pairs at 6.14 Å that are parallel in this order have a mean cosine of −1.00.", "In a classical Monte Carlo (UppASD) the cooled state orders at 25 K, against 94 K in mean field. Since that state isn't the collinear order that was calculated, neither of its temperatures is given as a value. In one direction its order has next to no stiffness, since its layers or chains are hardly coupled or since couplings cancel, and a lone layer or chain of such spins never quite orders. So the Monte Carlo's figure is only an estimate: the temperature at which the order spreads across the finite sample that was simulated, or across one of its layers. Whether and where the real crystal orders would depend on its anisotropy and on quantum fluctuations, which are left out.", "The remaining notes are on the crystal's structure and ground state.", "The ground state's band edges weren't searched for again with spin–orbit coupling, so its gap with that may be too wide."]}, "run_times": {"this_property": ["r²SCAN+U+rVV10 single point, 21 runs (spin-polarised): from 28 s (16 atoms, 36 k-points) to 5.0 min (32 atoms, 24 k-points) on 16 vCPUs, summing to 51 min.", "r²SCAN+U+rVV10 single point, 3 runs (16 atoms, 36 k-points, spin-polarised): 4.1 to 6.6 min each on 4 vCPUs (Intel Xeon), summing to 15 min.", "UppASD, classical Heisenberg Monte Carlo temperature scan with the model's ground state (8 spins and 56 couplings per cell, supercells of some thousands of spins): 60 s on 16 vCPUs (Intel Xeon).", "Together these used 15 vCPU-hours."]}}